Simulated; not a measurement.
{"film": "amorphous In–Ga–Zn oxide (In:Ga:Zn = 5:1:6)", "defect": "an oxygen vacancy", "method": "Plane-wave PAW DFT in VASP 6.6.1, with the potentials In_d, Ga_d_GW, Zn, O and H, at 450 eV, in a periodic amorphous cell of about 72 metal atoms, made self-consistent at the one k-point (¼, ¼, ¼). Each run begins with a rough one in PBEsol, which in a charged cell gives a BRMIX warning, as it starts from neutral atoms. Every run is a single point at a structure that r²SCAN relaxed in our DFT code, in a cell that a learned potential had quenched. A defect's structure is a minimum from a search about one site. It needn't be the lowest there, nor its charge the stable one. The cell has one defect for about 100 O, and a uniform background cancels any charge. Its O are matched to the perfect film's by the least movement, which also names any vacant site, and a distance from the defect is from the nearest of that site and its H. r²SCAN and LAK are meta-GGAs, and HSE06 is a screened hybrid. A shift is a core electron's binding energy, as XPS sees it, less its element's mean in the perfect cell. An initial-state shift has no hole, and is that of the depth of r²SCAN's 1s level, for the metals too. A shift with the hole comes from the cost in total energy of taking an electron from one atom's O 1s, In 3d, Ga 2p or Zn 2p shell and out of the cell, while the valence electrons relax, without spin, and the atoms and the other core electrons are held. That cost less the 1s level's depth is set against its mean over eight O, or two atoms of that metal, drawn at random from the perfect cell, and the difference is added to the initial-state shift. A defect's cell is aligned with the perfect one on the levels of the half of the atoms that lie furthest from the defect. The atoms described are any hydroxyl's O, the nearest metal to any H on metal and, where electrons are trapped, the nearby metal or pair of metals whose spheres gain most s electrons in r²SCAN. Beside an H, those must also match the metals that hold the electrons in our DFT code. If that leaves no O or no metal, the most changed one is added, which is that within 4 Å whose 1s level the defect moves most, up or down. In, Ga and Zn count as bonded to O within 2.65, 2.35 and 2.5 Å, and to H within 2.45, 2.2 and 2.25, and H to O within 1.3.", "film's_making": "The film is modelled by 7 cubic, periodic and stoichiometric cells of 162 atoms, with no surface and no hydrogen of their own. A learned potential cooled each from a melt, at 10 K/ps from 1,900 to 700 K, at no pressure. 1 more of this film's cells was dropped for beginning to crystallise. r²SCAN relaxed the cells to zero pressure, though a cube keeps a shear stress of about 1 GPa, and aged them: it put a vacancy (neutral, and +2) or a proton at each O, or a hydride beside each metal atom, relaxed, undid that and relaxed again, and kept any form that was over 0.04 eV lower with no O–O or metal–metal bond. A wider search can still find lower ones. A sputtered or ALD film isn't made so, and its structure may differ.", "known_errors": "An initial-state shift can have the wrong sign beside a defect: in our first 450 or so defects, r²SCAN's hole added 0.4 to 1.0 eV at a hydroxyl, and took 0.3 to 1.0 eV from a metal with trapped electrons, 0.2 ± 0.1 from a hydride's metal and 0.1 ± 0.2 from an O beside a vacancy. Beside a charged defect that was alone, with no free carriers, the shifts would be roughly 0.2 eV higher for each positive charge and lower for each negative one, which can be 100% of them, and that isn't added. The few drawn atoms leave the zero of the shifts with a hole unsure by about 0.04 eV, or 8% of a shift of 0.5 eV. In five defects' cells, a cutoff of 600 eV or four k-points moved r²SCAN's shifts by at most 0.01 eV, or 2% of their mean size. Between gases, such shifts were within about 5% of those of PySCF with all electrons, though each metal had only two or three gases. No larger cell was tried, and no second code has repeated a film.", "lab_check": "Against hydroxyls' measured O 1s shifts in eight crystalline hydroxides and oxyhydroxides, r²SCAN's were 14% (0.16 eV) off on average, mostly too small, which passes our bar of 25%. LAK's and HSE06's were 12% off. In amorphous InGaZnO₄, ZnGa₂O₄ and ZnAl₂O₄, seven separations of O 1s from a metal's line, less the same in that metal's own oxide, were 92% (0.23 eV) off in r²SCAN, which misses that bar, though the sources themselves scatter by 0.1 to 0.3 eV. The shifts of metal–metal bonds in GaSe and InSe had the right sign and were 33% too small, but are too few for a test. No shift at a vacancy or a hydride was checked.", "series": "XPS shifts: oxygen vacancies in amorphous In–Ga–Zn oxide (In:Ga:Zn = 5:1:6)", "cell": {"name": "cell 7, site 121", "atoms_with_no_defect": "In30 Ga6 Zn36 O90", "side_Å": 12.73, "film's_density_g/cm³": 6.14}, "charge": "+2", "metals_about_the_vacant_site_in_the_perfect_film": "In2Ga", "atoms_within_4_Å_of_the_defect_or_described_below,_by_their_numbers_in_this_cell,_xyz_in_Å": "the vacant site: 0.00 0.00 0.00; O 113: -0.26 -1.25 -0.77; Ga 32: 0.99 -0.05 -1.45; In 1: -2.27 -0.62 -0.48; O 83: 1.81 -0.33 1.72; O 119: 0.64 1.69 -1.85; In 9: 0.53 1.18 2.24; O 75: -2.62 1.24 0.36; O 135: 2.84 0.01 -0.88; O 156: -2.28 -1.67 1.37; O 120: -0.03 2.89 1.34; Zn 63: 2.85 -1.46 0.49; O 82: 1.13 -0.79 -3.17; In 17: 0.29 -3.38 -0.69; O 79: -0.13 -0.20 3.68; Zn 64: -1.79 -0.94 3.10; O 136: 2.31 -2.73 -1.01; Zn 43: 3.47 1.49 0.21", "about_this_form": ["The perfect film here is a lower form of the cell, to which the search for this defect led, though the drawn atoms are the first form's."], "atoms": [{"line": "O 1s of atom 113", "is": "the most changed O within 4 Å", "neighbours_(and_how_many_O_each_metal_has)": "Ga at 1.86 Å (4 O), In at 2.13 Å (4 O), In at 2.19 Å (5 O)", "from_the_defect_Å": 1.49, "in_the_perfect_film": "Zn at 1.96 Å (5 O), In at 2.09 Å (5 O), In at 2.14 Å (5 O), In at 2.40 Å (6 O)", "moved_from_there_Å": 1.4, "initial-state_shift_in_r²SCAN_eV": 0.57, "of_which_the_change_from_the_perfect_film_eV": 0.59, "shift_with_the_hole_eV": {"r²SCAN": 0.58, "LAK": 0.64, "HSE06": 0.65}}, {"line": "In 3d of atom 9", "is": "the most changed metal within 4 Å", "neighbours": "O at 2.01, 2.06, 2.11 and 2.16 Å; nearest metal Zn at 2.92 Å", "from_the_defect_Å": 2.59, "in_the_perfect_film": "O at 2.05, 2.09, 2.13, 2.13 and 2.49 Å; nearest metal Zn at 3.02 Å", "moved_from_there_Å": 0.47, "initial-state_shift_in_r²SCAN_eV": 0.75, "of_which_the_change_from_the_perfect_film_eV": 0.41, "shift_with_the_hole_eV": {"r²SCAN": 0.65, "LAK": 0.64, "HSE06": 0.78}}], "other_atoms_within_4_Å": {"columns": "the atom (and its neighbours), its distance from the defect in Å, its initial-state shift in r²SCAN, and the change in that from the perfect film, in eV", "rows": ["Ga 32 (4 O) 1.76 0.28 0.21", "In 1 (4 O, was 5 O) 2.40 0.30 0.27", "O 83 (InZn2, was InZn3) 2.52 0.06 0.18", "O 119 (In2Ga, was In3Ga) 2.59 -0.43 -0.12", "O 75 (In2Zn) 2.92 0.05 0.26", "O 135 (GaZn3) 2.97 0.73 0.09", "O 156 (InGaZn) 3.14 -0.25 -0.01", "O 120 (In2Zn) 3.18 0.72 0.34", "Zn 63 (4 O) 3.24 0.11 0.06", "O 82 (In2GaZn) 3.46 0.24 0.14", "In 17 (5 O) 3.46 0.26 0.17", "O 79 (InZn3) 3.69 0.27 -0.02", "Zn 64 (4 O) 3.70 -0.20 -0.03", "O 136 (In2Zn2) 3.72 0.26 -0.10", "Zn 43 (4 O) 3.78 0.08 0.11"]}, "initial-state_shifts_in_r²SCAN_of_the_cell's_89_O": {"mean_change_from_the_perfect_film_of_the_10_within_4_Å_eV": 0.14, "greatest_eV": {"here": 0.92, "at_the_same_sites_in_the_perfect_film": 0.83}, "number_over_+0.8_eV": {"here": 1, "at_the_same_sites_in_the_perfect_film": 1}}, "rough_addition_to_the_shifts_beside_the_defect_if_it_were_alone,_with_no_background_or_free_carriers,_as_a_point_charge_in_the_film's_calculated_static_permittivity_eV": 0.39, "mean_seconds_for_one_hole_on_16_vCPUs,_with_the_last_two_starting_from_r²SCAN's_orbitals": {"the start in PBEsol": 243, "r²SCAN": 398, "LAK": 500, "HSE06": 2734}, "run_times": ["r²SCAN ground state, with core levels and field gradients, in VASP, 2 runs (161 to 162 atoms): 407 to 481 s each on 16 vCPUs (AMD EPYC).", "single points with a core hole in r²SCAN, then LAK, then HSE06, in VASP, 2 runs (161 atoms): 2,809 to 4,942 s each on 16 vCPUs (AMD EPYC, Intel Xeon).", "LAK ground state, with core levels and field gradients, in VASP (161 atoms): 880 s on 16 vCPUs (AMD EPYC).", "HSE06 ground state, with core levels and field gradients, in VASP (161 atoms): 3,387 s on 16 vCPUs (AMD EPYC)."]}